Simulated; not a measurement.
{"formula": "C10H16N2S2", "space_group": "C2/c", "property": "spin–orbit splittings at the band edges", "method": {"name": "r²SCAN with spin–orbit coupling", "program": "dft", "known_error": "In our tests on 11 semiconductors with no atom heavier than tellurium, r²SCAN's split-off energies were typically 5% under the measured ones (in Carrier and Wei, arXiv:cond-mat/0403409), while its gaps are usually too narrow, and its spin splittings have had only one test against measurement (Sakano et al., arXiv:1205.3005)."}, "notes": ["The bands, and so the gap, were made self-consistent with spin–orbit coupling, with no atom moved.", "The crystal has an inversion, which with time reversal keeps every level twofold, so no band's spins are split.", "Coordinates of k are in the reciprocal axes of the conventional cell.", "The remaining notes are on the crystal's structure and ground state.", "In a crystal of molecules, the gap in r²SCAN+rVV10 was typically 35 to 45% narrower than by G₀W₀ in our tests."], "values": {"r²SCAN_gap_without_the_coupling_eV": 3.17, "r²SCAN_gap_with_the_coupling_eV": 3.17, "valence_top_at": "Γ", "conduction_bottom_at": "zone-boundary point k = (1, 0, 0)", "valence_spin_splitting_meV": 0, "valence_spin_splitting_coefficient_α_eV_Å": 0, "conduction_spin_splitting_meV": 0, "conduction_spin_splitting_coefficient_α_eV_Å": 0}, "structure": {"cell": {"a": 20.591, "b": 5.539, "c": 10.918, "beta": 122.15}, "sites": [["C", "8f", 0.0394, 0.2338, 0.3207], ["C", "8f", 0.0549, 0.4548, 0.4182], ["C", "8f", 0.1036, 0.2328, 0.2918], ["C", "8f", 0.1326, 0.4465, 0.9547], ["C", "8f", 0.2215, 0.4678, 0.3703], ["H", "8f", 0.0105, 0.4076, 0.863], ["H", "8f", 0.0433, 0.0668, 0.3782], ["H", "8f", 0.0559, 0.4029, 0.5154], ["H", "8f", 0.1309, 0.2556, 0.9284], ["H", "8f", 0.1781, 0.471, 0.0684], ["H", "8f", 0.2156, 0.3583, 0.8179], ["H", "8f", 0.2331, 0.326, 0.3154], ["H", "8f", 0.2314, 0.0185, 0.5167], ["N", "8f", 0.1516, 0.4124, 0.365], ["S", "8f", 0.1123, 0.0319, 0.1872]], "relaxed_in": "r²SCAN+rVV10", "starting_structure": "a measured one from the Crystallography Open Database"}, "ground_state": {"method": "r²SCAN+rVV10", "program": "dft", "energy_above_hull_meV_per_atom": 121, "magnetic_order": "none"}, "notes_on_the_results": {"notes": ["Without the coupling, neither edge is a threefold level that lies clear of the other bands, so no split-off energy is given.", "The remaining notes are on the crystal's structure and ground state.", "Its volume ends 6% smaller than in the measured structure from which it began. The calculation leaves out thermal and zero-point expansion."]}, "run_times": {"this_property": ["r²SCAN single point, 2 runs (60 atoms): 6 s (24 k-points) and 41 s (96 k-points) on 16 vCPUs.", "r²SCAN single point with band energies, 2 runs (60 atoms, 24 k-points): 6 s (bands at 18 k-points) and 14 s (bands at 58 k-points) on 16 vCPUs (AMD EPYC).", "r²SCAN+SOC single point with band energies (60 atoms, 24 k-points, with a search for the band edges over many further k-points): 18 s on 16 vCPUs (AMD EPYC).", "Together these used 23 vCPU-minutes."]}}